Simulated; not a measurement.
{"series": "X• + H₂ → X–H + H (X is the site's own atom), at the dangling bond that H110 leaves in a stack of SiO₂ on Si(001) (model 3), and in stacks of the same bonding, by the channel's share of Ge", "what_changes": "the channel's share of Ge", "about": "These values are gathered from the members' own records, and the series may have further members that aren't given here. A pair of members is compared in the methods that have both. The methods disagree on it if two put it in opposite orders, each by more than any stated margin, and it's otherwise too close to tell if one is within that margin. Signs are counted likewise. A percentage is null where the mean size is within the margin. Agreement between methods doesn't show that they're right.", "quantities": [{"quantity": "the barrier from the start, in eV", "methods_and_checks": [{"for": ["0%: a dangling bond on Si, backed by three Si, with Si"], "about": "Plane-wave PAW DFT, with waves that fade out about a cutoff of 510 eV and end at 561, the one k-point (¼, ¼, ¼) and 0.01 eV of Gaussian smearing. A learned potential proposed each route, and r²SCAN and HSE06 each relaxed its ends and its elastic band, unless a member's note says otherwise. The other hybrids are single points on HSE06's path, and the other functionals on r²SCAN's. Each member has its own lowest route, so the partner atoms can differ, as well as what the series changes. A route has a start and an end. Each is this route's own local minimum, with the reactants or the products side by side, and their lowest form can lie well under it. A site alone was relaxed once from the clean stack's structure, with no search for lower forms. Against 10 measured activation energies of H₂'s reaction with dangling bonds and of the H's loss, with zero-point terms, HSE06 was 0.35 eV off on average (16% of their size). That missed our marks, but beat predicting no change between like cases. The others' mean misses were: HISS 0.36 eV (17%), r²SCAN 0.39 eV (18%). At the Si and Ge of a channel, its barriers counted from H₂ in the gas were on average 0.33 eV too low (21%), and its energies to free an H atom 0.48 eV too high (18%). Some of the measured barriers count from H₂ dissolved in the oxide, which could move that first error by 0.1 eV (6%) either way. Those are all in Si, SiGe, SiC or SiO₂, and no other material's, passivant's or step's energy was checked. On SiO₂ on Si(001) (model 3): The disorder of so small a cell leaves a built-in field of about 0.5 V/nm in the film, in HSE06, which shifts its levels with depth."}, {"for": ["25%: a dangling bond on Si, backed by three Si, with Si₀.₇₅Ge₀.₂₅"], "about": "Plane-wave PAW DFT, with waves that fade out about a cutoff of 510 eV and end at 561, the one k-point (¼, ¼, ¼) and 0.01 eV of Gaussian smearing. A learned potential proposed each route, and r²SCAN and HSE06 each relaxed its ends and its elastic band, unless a member's note says otherwise. The other hybrids are single points on HSE06's path, and the other functionals on r²SCAN's. Each member has its own lowest route, so the partner atoms can differ, as well as what the series changes. A route has a start and an end. Each is this route's own local minimum, with the reactants or the products side by side, and their lowest form can lie well under it. A site alone was relaxed once from the clean stack's structure, with no search for lower forms. Against 10 measured activation energies of H₂'s reaction with dangling bonds and of the H's loss, with zero-point terms, HSE06 was 0.35 eV off on average (16% of their size). That missed our marks, but beat predicting no change between like cases. The others' mean misses were: HISS 0.36 eV (17%), r²SCAN 0.39 eV (18%). At the Si and Ge of a channel, its barriers counted from H₂ in the gas were on average 0.33 eV too low (21%), and its energies to free an H atom 0.48 eV too high (18%). Some of the measured barriers count from H₂ dissolved in the oxide, which could move that first error by 0.1 eV (6%) either way. Those are all in Si, SiGe, SiC or SiO₂, and no other material's, passivant's or step's energy was checked. On SiO₂ on strained Si₀.₇₅Ge₀.₂₅(001): The disorder of so small a cell leaves a built-in field of about 0.5 V/nm in the film, in HSE06, which shifts its levels with depth. The alloy's order has two planes of pure Si and two of half Ge in turn, which a trend with depth will follow. The three planes beside interface 2 have no Ge."}, {"for": ["50%: a dangling bond on Si, backed by two Si and one Ge, with Si₀.₅Ge₀.₅"], "about": "Plane-wave PAW DFT, with waves that fade out about a cutoff of 510 eV and end at 561, the one k-point (¼, ¼, ¼) and 0.01 eV of Gaussian smearing. A learned potential proposed each route, and r²SCAN and HSE06 each relaxed its ends and its elastic band, unless a member's note says otherwise. The other hybrids are single points on HSE06's path, and the other functionals on r²SCAN's. Each member has its own lowest route, so the partner atoms can differ, as well as what the series changes. A route has a start and an end. Each is this route's own local minimum, with the reactants or the products side by side, and their lowest form can lie well under it. A site alone was relaxed once from the clean stack's structure, with no search for lower forms. Against 10 measured activation energies of H₂'s reaction with dangling bonds and of the H's loss, with zero-point terms, HSE06 was 0.35 eV off on average (16% of their size). That missed our marks, but beat predicting no change between like cases. The others' mean misses were: HISS 0.36 eV (17%), r²SCAN 0.39 eV (18%). At the Si and Ge of a channel, its barriers counted from H₂ in the gas were on average 0.33 eV too low (21%), and its energies to free an H atom 0.48 eV too high (18%). Some of the measured barriers count from H₂ dissolved in the oxide, which could move that first error by 0.1 eV (6%) either way. Those are all in Si, SiGe, SiC or SiO₂, and no other material's, passivant's or step's energy was checked. On SiO₂ on strained Si₀.₅Ge₀.₅(001): The disorder of so small a cell leaves a built-in field of about 0.5 V/nm in the film, in HSE06, which shifts its levels with depth."}], "members": [{"member": "0%: a dangling bond on Si, backed by three Si, with Si", "note": "In HSE06 the end lies under 0.03 eV below the top, and so is hardly a minimum. In r²SCAN the end reacted as it relaxed, so it was relaxed again with H209–H210 held apart, at about a learned potential's distance. It is no minimum, and energies that count from it depend on that distance. In r²SCAN the program warned that the band's barrier is doubtful. In r²SCAN no point of the path is higher than its end, which stands for the top.", "HSE06": 1.09, "HISS": 1.05, "LC-ωPBE": 0.98, "r²SCAN": 1.09, "r²SCAN+rVV10": 1.07, "RPBE": 1.22}, {"member": "25%: a dangling bond on Si, backed by three Si, with Si₀.₇₅Ge₀.₂₅", "note": "In HSE06 and r²SCAN the H that is given off ends bonded to Si7 and Si8, and not as a free atom. In HSE06 and r²SCAN the program warned that an end may lie above its minimum, which would make the barrier from it too low. In HSE06 the path dips at least 0.15 eV under its end on that side of the top, so the barrier from that dip is higher. In r²SCAN the path dips at least 0.09 eV under its end on that side of the top, so the barrier from that dip is higher.", "HSE06": 1.09, "HISS": 1.18, "LC-ωPBE": 1.15, "r²SCAN": 1.08, "r²SCAN+rVV10": 1.07, "RPBE": 1.06}, {"member": "50%: a dangling bond on Si, backed by two Si and one Ge, with Si₀.₅Ge₀.₅", "note": "In HSE06 and r²SCAN the H that is given off ends bonded to Si8, and not as a free atom.", "HSE06": 1.05, "HISS": 1.14, "LC-ωPBE": 1.13, "r²SCAN": 1.04, "r²SCAN+rVV10": 1.03, "RPBE": 1.02}], "agreement": {"margin": 0.05, "all methods": {"on_each_member's_sign": {"agree": 3, "disagree": 0}, "on_each_pair's_order": {"agree": 0, "disagree": 2, "too_close_to_tell": 1}}, "HISS against HSE06": {"on_each_member's_sign": {"agree": 3, "disagree": 0}, "on_each_pair's_order": {"agree": 0, "disagree": 0, "too_close_to_tell": 3}, "mean_difference": 0.0467, "mean_absolute_difference_as_percent_of_the_mean_size": 6.8, "mean_absolute_difference_in_changes_between_members_as_percent_of_their_mean_size": null}, "LC-ωPBE against HSE06": {"on_each_member's_sign": {"agree": 3, "disagree": 0}, "on_each_pair's_order": {"agree": 0, "disagree": 0, "too_close_to_tell": 3}, "mean_difference": 0.01, "mean_absolute_difference_as_percent_of_the_mean_size": 7.7, "mean_absolute_difference_in_changes_between_members_as_percent_of_their_mean_size": null}, "r²SCAN against HSE06": {"on_each_member's_sign": {"agree": 3, "disagree": 0}, "on_each_pair's_order": {"agree": 0, "disagree": 0, "too_close_to_tell": 3}, "mean_difference": -0.00667, "mean_absolute_difference_as_percent_of_the_mean_size": 0.6, "mean_absolute_difference_in_changes_between_members_as_percent_of_their_mean_size": null}, "r²SCAN+rVV10 against HSE06": {"on_each_member's_sign": {"agree": 3, "disagree": 0}, "on_each_pair's_order": {"agree": 0, "disagree": 0, "too_close_to_tell": 3}, "mean_difference": -0.02, "mean_absolute_difference_as_percent_of_the_mean_size": 1.9, "mean_absolute_difference_in_changes_between_members_as_percent_of_their_mean_size": null}, "RPBE against HSE06": {"on_each_member's_sign": {"agree": 3, "disagree": 0}, "on_each_pair's_order": {"agree": 0, "disagree": 0, "too_close_to_tell": 3}, "mean_difference": 0.0233, "mean_absolute_difference_as_percent_of_the_mean_size": 5.9, "mean_absolute_difference_in_changes_between_members_as_percent_of_their_mean_size": null}}}, {"quantity": "the reverse barrier, in eV", "methods_and_checks": [{"for": ["0%: a dangling bond on Si, backed by three Si, with Si"], "about": "Plane-wave PAW DFT, with waves that fade out about a cutoff of 510 eV and end at 561, the one k-point (¼, ¼, ¼) and 0.01 eV of Gaussian smearing. A learned potential proposed each route, and r²SCAN and HSE06 each relaxed its ends and its elastic band, unless a member's note says otherwise. The other hybrids are single points on HSE06's path, and the other functionals on r²SCAN's. Each member has its own lowest route, so the partner atoms can differ, as well as what the series changes. A route has a start and an end. Each is this route's own local minimum, with the reactants or the products side by side, and their lowest form can lie well under it. A site alone was relaxed once from the clean stack's structure, with no search for lower forms. Against 10 measured activation energies of H₂'s reaction with dangling bonds and of the H's loss, with zero-point terms, HSE06 was 0.35 eV off on average (16% of their size). That missed our marks, but beat predicting no change between like cases. The others' mean misses were: HISS 0.36 eV (17%), r²SCAN 0.39 eV (18%). At the Si and Ge of a channel, its barriers counted from H₂ in the gas were on average 0.33 eV too low (21%), and its energies to free an H atom 0.48 eV too high (18%). Some of the measured barriers count from H₂ dissolved in the oxide, which could move that first error by 0.1 eV (6%) either way. Those are all in Si, SiGe, SiC or SiO₂, and no other material's, passivant's or step's energy was checked. On SiO₂ on Si(001) (model 3): The disorder of so small a cell leaves a built-in field of about 0.5 V/nm in the film, in HSE06, which shifts its levels with depth."}, {"for": ["25%: a dangling bond on Si, backed by three Si, with Si₀.₇₅Ge₀.₂₅"], "about": "Plane-wave PAW DFT, with waves that fade out about a cutoff of 510 eV and end at 561, the one k-point (¼, ¼, ¼) and 0.01 eV of Gaussian smearing. A learned potential proposed each route, and r²SCAN and HSE06 each relaxed its ends and its elastic band, unless a member's note says otherwise. The other hybrids are single points on HSE06's path, and the other functionals on r²SCAN's. Each member has its own lowest route, so the partner atoms can differ, as well as what the series changes. A route has a start and an end. Each is this route's own local minimum, with the reactants or the products side by side, and their lowest form can lie well under it. A site alone was relaxed once from the clean stack's structure, with no search for lower forms. Against 10 measured activation energies of H₂'s reaction with dangling bonds and of the H's loss, with zero-point terms, HSE06 was 0.35 eV off on average (16% of their size). That missed our marks, but beat predicting no change between like cases. The others' mean misses were: HISS 0.36 eV (17%), r²SCAN 0.39 eV (18%). At the Si and Ge of a channel, its barriers counted from H₂ in the gas were on average 0.33 eV too low (21%), and its energies to free an H atom 0.48 eV too high (18%). Some of the measured barriers count from H₂ dissolved in the oxide, which could move that first error by 0.1 eV (6%) either way. Those are all in Si, SiGe, SiC or SiO₂, and no other material's, passivant's or step's energy was checked. On SiO₂ on strained Si₀.₇₅Ge₀.₂₅(001): The disorder of so small a cell leaves a built-in field of about 0.5 V/nm in the film, in HSE06, which shifts its levels with depth. The alloy's order has two planes of pure Si and two of half Ge in turn, which a trend with depth will follow. The three planes beside interface 2 have no Ge."}], "members": [{"member": "0%: a dangling bond on Si, backed by three Si, with Si", "note": "In HSE06 the end lies under 0.03 eV below the top, and so is hardly a minimum. In r²SCAN the end reacted as it relaxed, so it was relaxed again with H209–H210 held apart, at about a learned potential's distance. It is no minimum, and energies that count from it depend on that distance. In r²SCAN the program warned that the band's barrier is doubtful. In r²SCAN no point of the path is higher than its end, which stands for the top.", "HSE06": 0.01, "HISS": 0.03, "LC-ωPBE": 0.04, "r²SCAN": 0.0, "r²SCAN+rVV10": 0.0, "RPBE": 0.0}, {"member": "25%: a dangling bond on Si, backed by three Si, with Si₀.₇₅Ge₀.₂₅", "note": "In HSE06 and r²SCAN the H that is given off ends bonded to Si7 and Si8, and not as a free atom. In HSE06 and r²SCAN the program warned that an end may lie above its minimum, which would make the barrier from it too low. In HSE06 the path dips at least 0.15 eV under its end on that side of the top, so the barrier from that dip is higher. In r²SCAN the path dips at least 0.09 eV under its end on that side of the top, so the barrier from that dip is higher.", "HSE06": 0.86, "HISS": 0.88, "LC-ωPBE": 0.83, "r²SCAN": 0.87, "r²SCAN+rVV10": 0.86, "RPBE": 0.86}], "agreement": {"margin": 0.05, "all methods": {"on_each_member's_sign": {"agree": 1, "disagree": 0, "too_close_to_tell": 1}, "on_each_pair's_order": {"agree": 1, "disagree": 0}}, "HISS against HSE06": {"on_each_member's_sign": {"agree": 1, "disagree": 0, "too_close_to_tell": 1}, "on_each_pair's_order": {"agree": 1, "disagree": 0}, "mean_difference": 0.02, "mean_absolute_difference_as_percent_of_the_mean_size": 4.6, "mean_absolute_difference_in_changes_between_members_as_percent_of_their_mean_size": 0.0}, "LC-ωPBE against HSE06": {"on_each_member's_sign": {"agree": 1, "disagree": 0, "too_close_to_tell": 1}, "on_each_pair's_order": {"agree": 1, "disagree": 0}, "mean_difference": 0.0, "mean_absolute_difference_as_percent_of_the_mean_size": 6.9, "mean_absolute_difference_in_changes_between_members_as_percent_of_their_mean_size": 7.1}, "r²SCAN against HSE06": {"on_each_member's_sign": {"agree": 1, "disagree": 0, "too_close_to_tell": 1}, "on_each_pair's_order": {"agree": 1, "disagree": 0}, "mean_difference": 0.0, "mean_absolute_difference_as_percent_of_the_mean_size": 2.3, "mean_absolute_difference_in_changes_between_members_as_percent_of_their_mean_size": 2.4}, "r²SCAN+rVV10 against HSE06": {"on_each_member's_sign": {"agree": 1, "disagree": 0, "too_close_to_tell": 1}, "on_each_pair's_order": {"agree": 1, "disagree": 0}, "mean_difference": -0.005, "mean_absolute_difference_as_percent_of_the_mean_size": 1.1, "mean_absolute_difference_in_changes_between_members_as_percent_of_their_mean_size": 1.2}, "RPBE against HSE06": {"on_each_member's_sign": {"agree": 1, "disagree": 0, "too_close_to_tell": 1}, "on_each_pair's_order": {"agree": 1, "disagree": 0}, "mean_difference": -0.005, "mean_absolute_difference_as_percent_of_the_mean_size": 1.1, "mean_absolute_difference_in_changes_between_members_as_percent_of_their_mean_size": 1.2}}}, {"quantity": "the reaction energy, in eV", "methods_and_checks": [{"for": ["0%: a dangling bond on Si, backed by three Si, with Si"], "about": "Plane-wave PAW DFT, with waves that fade out about a cutoff of 510 eV and end at 561, the one k-point (¼, ¼, ¼) and 0.01 eV of Gaussian smearing. A learned potential proposed each route, and r²SCAN and HSE06 each relaxed its ends and its elastic band, unless a member's note says otherwise. The other hybrids are single points on HSE06's path, and the other functionals on r²SCAN's. Each member has its own lowest route, so the partner atoms can differ, as well as what the series changes. A route has a start and an end. Each is this route's own local minimum, with the reactants or the products side by side, and their lowest form can lie well under it. A site alone was relaxed once from the clean stack's structure, with no search for lower forms. Against 10 measured activation energies of H₂'s reaction with dangling bonds and of the H's loss, with zero-point terms, HSE06 was 0.35 eV off on average (16% of their size). That missed our marks, but beat predicting no change between like cases. The others' mean misses were: HISS 0.36 eV (17%), r²SCAN 0.39 eV (18%). At the Si and Ge of a channel, its barriers counted from H₂ in the gas were on average 0.33 eV too low (21%), and its energies to free an H atom 0.48 eV too high (18%). Some of the measured barriers count from H₂ dissolved in the oxide, which could move that first error by 0.1 eV (6%) either way. Those are all in Si, SiGe, SiC or SiO₂, and no other material's, passivant's or step's energy was checked. On SiO₂ on Si(001) (model 3): The disorder of so small a cell leaves a built-in field of about 0.5 V/nm in the film, in HSE06, which shifts its levels with depth."}, {"for": ["25%: a dangling bond on Si, backed by three Si, with Si₀.₇₅Ge₀.₂₅"], "about": "Plane-wave PAW DFT, with waves that fade out about a cutoff of 510 eV and end at 561, the one k-point (¼, ¼, ¼) and 0.01 eV of Gaussian smearing. A learned potential proposed each route, and r²SCAN and HSE06 each relaxed its ends and its elastic band, unless a member's note says otherwise. The other hybrids are single points on HSE06's path, and the other functionals on r²SCAN's. Each member has its own lowest route, so the partner atoms can differ, as well as what the series changes. A route has a start and an end. Each is this route's own local minimum, with the reactants or the products side by side, and their lowest form can lie well under it. A site alone was relaxed once from the clean stack's structure, with no search for lower forms. Against 10 measured activation energies of H₂'s reaction with dangling bonds and of the H's loss, with zero-point terms, HSE06 was 0.35 eV off on average (16% of their size). That missed our marks, but beat predicting no change between like cases. The others' mean misses were: HISS 0.36 eV (17%), r²SCAN 0.39 eV (18%). At the Si and Ge of a channel, its barriers counted from H₂ in the gas were on average 0.33 eV too low (21%), and its energies to free an H atom 0.48 eV too high (18%). Some of the measured barriers count from H₂ dissolved in the oxide, which could move that first error by 0.1 eV (6%) either way. Those are all in Si, SiGe, SiC or SiO₂, and no other material's, passivant's or step's energy was checked. On SiO₂ on strained Si₀.₇₅Ge₀.₂₅(001): The disorder of so small a cell leaves a built-in field of about 0.5 V/nm in the film, in HSE06, which shifts its levels with depth. The alloy's order has two planes of pure Si and two of half Ge in turn, which a trend with depth will follow. The three planes beside interface 2 have no Ge."}], "members": [{"member": "0%: a dangling bond on Si, backed by three Si, with Si", "note": "In HSE06 the end lies under 0.03 eV below the top, and so is hardly a minimum. In r²SCAN the end reacted as it relaxed, so it was relaxed again with H209–H210 held apart, at about a learned potential's distance. It is no minimum, and energies that count from it depend on that distance. In r²SCAN the program warned that the band's barrier is doubtful. In r²SCAN no point of the path is higher than its end, which stands for the top.", "HSE06": 1.08, "HISS": 1.02, "LC-ωPBE": 0.94, "r²SCAN": 1.09, "r²SCAN+rVV10": 1.07, "RPBE": 1.22}, {"member": "25%: a dangling bond on Si, backed by three Si, with Si₀.₇₅Ge₀.₂₅", "note": "In HSE06 and r²SCAN the H that is given off ends bonded to Si7 and Si8, and not as a free atom. In HSE06 and r²SCAN the program warned that an end may lie above its minimum, which would make the barrier from it too low. In HSE06 the path dips at least 0.15 eV under its end on that side of the top, so the barrier from that dip is higher. In r²SCAN the path dips at least 0.09 eV under its end on that side of the top, so the barrier from that dip is higher.", "HSE06": 0.23, "HISS": 0.3, "LC-ωPBE": 0.32, "r²SCAN": 0.21, "r²SCAN+rVV10": 0.22, "RPBE": 0.2}], "agreement": {"margin": 0.05, "all methods": {"on_each_member's_sign": {"agree": 2, "disagree": 0}, "on_each_pair's_order": {"agree": 1, "disagree": 0}}, "HISS against HSE06": {"on_each_member's_sign": {"agree": 2, "disagree": 0}, "on_each_pair's_order": {"agree": 1, "disagree": 0}, "mean_difference": 0.005, "mean_absolute_difference_as_percent_of_the_mean_size": 9.9, "mean_absolute_difference_in_changes_between_members_as_percent_of_their_mean_size": 15.3}, "LC-ωPBE against HSE06": {"on_each_member's_sign": {"agree": 2, "disagree": 0}, "on_each_pair's_order": {"agree": 1, "disagree": 0}, "mean_difference": -0.025, "mean_absolute_difference_as_percent_of_the_mean_size": 17.6, "mean_absolute_difference_in_changes_between_members_as_percent_of_their_mean_size": 27.1}, "r²SCAN against HSE06": {"on_each_member's_sign": {"agree": 2, "disagree": 0}, "on_each_pair's_order": {"agree": 1, "disagree": 0}, "mean_difference": -0.005, "mean_absolute_difference_as_percent_of_the_mean_size": 2.3, "mean_absolute_difference_in_changes_between_members_as_percent_of_their_mean_size": 3.5}, "r²SCAN+rVV10 against HSE06": {"on_each_member's_sign": {"agree": 2, "disagree": 0}, "on_each_pair's_order": {"agree": 1, "disagree": 0}, "mean_difference": -0.01, "mean_absolute_difference_as_percent_of_the_mean_size": 1.5, "mean_absolute_difference_in_changes_between_members_as_percent_of_their_mean_size": 0.0}, "RPBE against HSE06": {"on_each_member's_sign": {"agree": 2, "disagree": 0}, "on_each_pair's_order": {"agree": 1, "disagree": 0}, "mean_difference": 0.055, "mean_absolute_difference_as_percent_of_the_mean_size": 13.0, "mean_absolute_difference_in_changes_between_members_as_percent_of_their_mean_size": 20.0}}}, {"quantity": "the top's height over the separated reactants, with the site neutral, any molecule in the gas and any carrier at the band edge of the material that each member names, in eV", "methods_and_checks": [{"for": ["0%: a dangling bond on Si, backed by three Si, with Si"], "about": "Plane-wave PAW DFT, with waves that fade out about a cutoff of 510 eV and end at 561, the one k-point (¼, ¼, ¼) and 0.01 eV of Gaussian smearing. A learned potential proposed each route, and r²SCAN and HSE06 each relaxed its ends and its elastic band, unless a member's note says otherwise. The other hybrids are single points on HSE06's path, and the other functionals on r²SCAN's. Each member has its own lowest route, so the partner atoms can differ, as well as what the series changes. A route has a start and an end. Each is this route's own local minimum, with the reactants or the products side by side, and their lowest form can lie well under it. A site alone was relaxed once from the clean stack's structure, with no search for lower forms. Against 10 measured activation energies of H₂'s reaction with dangling bonds and of the H's loss, with zero-point terms, HSE06 was 0.35 eV off on average (16% of their size). That missed our marks, but beat predicting no change between like cases. The others' mean misses were: HISS 0.36 eV (17%), r²SCAN 0.39 eV (18%). At the Si and Ge of a channel, its barriers counted from H₂ in the gas were on average 0.33 eV too low (21%), and its energies to free an H atom 0.48 eV too high (18%). Some of the measured barriers count from H₂ dissolved in the oxide, which could move that first error by 0.1 eV (6%) either way. Those are all in Si, SiGe, SiC or SiO₂, and no other material's, passivant's or step's energy was checked. On SiO₂ on Si(001) (model 3): The disorder of so small a cell leaves a built-in field of about 0.5 V/nm in the film, in HSE06, which shifts its levels with depth."}, {"for": ["25%: a dangling bond on Si, backed by three Si, with Si₀.₇₅Ge₀.₂₅"], "about": "Plane-wave PAW DFT, with waves that fade out about a cutoff of 510 eV and end at 561, the one k-point (¼, ¼, ¼) and 0.01 eV of Gaussian smearing. A learned potential proposed each route, and r²SCAN and HSE06 each relaxed its ends and its elastic band, unless a member's note says otherwise. The other hybrids are single points on HSE06's path, and the other functionals on r²SCAN's. Each member has its own lowest route, so the partner atoms can differ, as well as what the series changes. A route has a start and an end. Each is this route's own local minimum, with the reactants or the products side by side, and their lowest form can lie well under it. A site alone was relaxed once from the clean stack's structure, with no search for lower forms. Against 10 measured activation energies of H₂'s reaction with dangling bonds and of the H's loss, with zero-point terms, HSE06 was 0.35 eV off on average (16% of their size). That missed our marks, but beat predicting no change between like cases. The others' mean misses were: HISS 0.36 eV (17%), r²SCAN 0.39 eV (18%). At the Si and Ge of a channel, its barriers counted from H₂ in the gas were on average 0.33 eV too low (21%), and its energies to free an H atom 0.48 eV too high (18%). Some of the measured barriers count from H₂ dissolved in the oxide, which could move that first error by 0.1 eV (6%) either way. Those are all in Si, SiGe, SiC or SiO₂, and no other material's, passivant's or step's energy was checked. On SiO₂ on strained Si₀.₇₅Ge₀.₂₅(001): The disorder of so small a cell leaves a built-in field of about 0.5 V/nm in the film, in HSE06, which shifts its levels with depth. The alloy's order has two planes of pure Si and two of half Ge in turn, which a trend with depth will follow. The three planes beside interface 2 have no Ge."}, {"for": ["50%: a dangling bond on Si, backed by two Si and one Ge, with Si₀.₅Ge₀.₅"], "about": "Plane-wave PAW DFT, with waves that fade out about a cutoff of 510 eV and end at 561, the one k-point (¼, ¼, ¼) and 0.01 eV of Gaussian smearing. A learned potential proposed each route, and r²SCAN and HSE06 each relaxed its ends and its elastic band, unless a member's note says otherwise. The other hybrids are single points on HSE06's path, and the other functionals on r²SCAN's. Each member has its own lowest route, so the partner atoms can differ, as well as what the series changes. A route has a start and an end. Each is this route's own local minimum, with the reactants or the products side by side, and their lowest form can lie well under it. A site alone was relaxed once from the clean stack's structure, with no search for lower forms. Against 10 measured activation energies of H₂'s reaction with dangling bonds and of the H's loss, with zero-point terms, HSE06 was 0.35 eV off on average (16% of their size). That missed our marks, but beat predicting no change between like cases. The others' mean misses were: HISS 0.36 eV (17%), r²SCAN 0.39 eV (18%). At the Si and Ge of a channel, its barriers counted from H₂ in the gas were on average 0.33 eV too low (21%), and its energies to free an H atom 0.48 eV too high (18%). Some of the measured barriers count from H₂ dissolved in the oxide, which could move that first error by 0.1 eV (6%) either way. Those are all in Si, SiGe, SiC or SiO₂, and no other material's, passivant's or step's energy was checked. On SiO₂ on strained Si₀.₅Ge₀.₅(001): The disorder of so small a cell leaves a built-in field of about 0.5 V/nm in the film, in HSE06, which shifts its levels with depth."}], "members": [{"member": "0%: a dangling bond on Si, backed by three Si, with Si", "note": "In HSE06 the end lies under 0.03 eV below the top, and so is hardly a minimum. In r²SCAN the end reacted as it relaxed, so it was relaxed again with H209–H210 held apart, at about a learned potential's distance. It is no minimum, and energies that count from it depend on that distance. In r²SCAN the program warned that the band's barrier is doubtful. In r²SCAN no point of the path is higher than its end, which stands for the top.", "HSE06": 1.38, "HISS": 1.3, "LC-ωPBE": 1.28, "r²SCAN": 1.33, "r²SCAN+rVV10": 1.23, "RPBE": 1.77}, {"member": "25%: a dangling bond on Si, backed by three Si, with Si₀.₇₅Ge₀.₂₅", "note": "In HSE06 and r²SCAN the H that is given off ends bonded to Si7 and Si8, and not as a free atom. In HSE06 and r²SCAN the program warned that an end may lie above its minimum, which would make the barrier from it too low. In HSE06 the path dips at least 0.15 eV under its end on that side of the top, so the barrier from that dip is higher. In r²SCAN the path dips at least 0.09 eV under its end on that side of the top, so the barrier from that dip is higher.", "HSE06": 1.39, "HISS": 1.43, "LC-ωPBE": 1.45, "r²SCAN": 1.33, "r²SCAN+rVV10": 1.23, "RPBE": 1.62}, {"member": "50%: a dangling bond on Si, backed by two Si and one Ge, with Si₀.₅Ge₀.₅", "note": "In HSE06 and r²SCAN the H that is given off ends bonded to Si8, and not as a free atom.", "HSE06": 1.36, "HISS": 1.41, "LC-ωPBE": 1.43, "r²SCAN": 1.3, "r²SCAN+rVV10": 1.2, "RPBE": 1.59}], "agreement": {"margin": 0.05, "all methods": {"on_each_member's_sign": {"agree": 3, "disagree": 0}, "on_each_pair's_order": {"agree": 0, "disagree": 2, "too_close_to_tell": 1}}, "HISS against HSE06": {"on_each_member's_sign": {"agree": 3, "disagree": 0}, "on_each_pair's_order": {"agree": 0, "disagree": 0, "too_close_to_tell": 3}, "mean_difference": 0.00333, "mean_absolute_difference_as_percent_of_the_mean_size": 4.1, "mean_absolute_difference_in_changes_between_members_as_percent_of_their_mean_size": null}, "LC-ωPBE against HSE06": {"on_each_member's_sign": {"agree": 3, "disagree": 0}, "on_each_pair's_order": {"agree": 0, "disagree": 0, "too_close_to_tell": 3}, "mean_difference": 0.01, "mean_absolute_difference_as_percent_of_the_mean_size": 5.6, "mean_absolute_difference_in_changes_between_members_as_percent_of_their_mean_size": null}, "r²SCAN against HSE06": {"on_each_member's_sign": {"agree": 3, "disagree": 0}, "on_each_pair's_order": {"agree": 0, "disagree": 0, "too_close_to_tell": 3}, "mean_difference": -0.0567, "mean_absolute_difference_as_percent_of_the_mean_size": 4.1, "mean_absolute_difference_in_changes_between_members_as_percent_of_their_mean_size": null}, "r²SCAN+rVV10 against HSE06": {"on_each_member's_sign": {"agree": 3, "disagree": 0}, "on_each_pair's_order": {"agree": 0, "disagree": 0, "too_close_to_tell": 3}, "mean_difference": -0.157, "mean_absolute_difference_as_percent_of_the_mean_size": 11.4, "mean_absolute_difference_in_changes_between_members_as_percent_of_their_mean_size": null}, "RPBE against HSE06": {"on_each_member's_sign": {"agree": 3, "disagree": 0}, "on_each_pair's_order": {"agree": 0, "disagree": 0, "too_close_to_tell": 3}, "mean_difference": 0.283, "mean_absolute_difference_as_percent_of_the_mean_size": 20.6, "mean_absolute_difference_in_changes_between_members_as_percent_of_their_mean_size": null}}}, {"quantity": "the reaction energy between the separated reactants and products, in eV", "methods_and_checks": [{"for": ["0%: a dangling bond on Si, backed by three Si, with Si"], "about": "Plane-wave PAW DFT, with waves that fade out about a cutoff of 510 eV and end at 561, the one k-point (¼, ¼, ¼) and 0.01 eV of Gaussian smearing. A learned potential proposed each route, and r²SCAN and HSE06 each relaxed its ends and its elastic band, unless a member's note says otherwise. The other hybrids are single points on HSE06's path, and the other functionals on r²SCAN's. Each member has its own lowest route, so the partner atoms can differ, as well as what the series changes. A route has a start and an end. Each is this route's own local minimum, with the reactants or the products side by side, and their lowest form can lie well under it. A site alone was relaxed once from the clean stack's structure, with no search for lower forms. Against 10 measured activation energies of H₂'s reaction with dangling bonds and of the H's loss, with zero-point terms, HSE06 was 0.35 eV off on average (16% of their size). That missed our marks, but beat predicting no change between like cases. The others' mean misses were: HISS 0.36 eV (17%), r²SCAN 0.39 eV (18%). At the Si and Ge of a channel, its barriers counted from H₂ in the gas were on average 0.33 eV too low (21%), and its energies to free an H atom 0.48 eV too high (18%). Some of the measured barriers count from H₂ dissolved in the oxide, which could move that first error by 0.1 eV (6%) either way. Those are all in Si, SiGe, SiC or SiO₂, and no other material's, passivant's or step's energy was checked. On SiO₂ on Si(001) (model 3): The disorder of so small a cell leaves a built-in field of about 0.5 V/nm in the film, in HSE06, which shifts its levels with depth."}, {"for": ["25%: a dangling bond on Si, backed by three Si, with Si₀.₇₅Ge₀.₂₅"], "about": "Plane-wave PAW DFT, with waves that fade out about a cutoff of 510 eV and end at 561, the one k-point (¼, ¼, ¼) and 0.01 eV of Gaussian smearing. A learned potential proposed each route, and r²SCAN and HSE06 each relaxed its ends and its elastic band, unless a member's note says otherwise. The other hybrids are single points on HSE06's path, and the other functionals on r²SCAN's. Each member has its own lowest route, so the partner atoms can differ, as well as what the series changes. A route has a start and an end. Each is this route's own local minimum, with the reactants or the products side by side, and their lowest form can lie well under it. A site alone was relaxed once from the clean stack's structure, with no search for lower forms. Against 10 measured activation energies of H₂'s reaction with dangling bonds and of the H's loss, with zero-point terms, HSE06 was 0.35 eV off on average (16% of their size). That missed our marks, but beat predicting no change between like cases. The others' mean misses were: HISS 0.36 eV (17%), r²SCAN 0.39 eV (18%). At the Si and Ge of a channel, its barriers counted from H₂ in the gas were on average 0.33 eV too low (21%), and its energies to free an H atom 0.48 eV too high (18%). Some of the measured barriers count from H₂ dissolved in the oxide, which could move that first error by 0.1 eV (6%) either way. Those are all in Si, SiGe, SiC or SiO₂, and no other material's, passivant's or step's energy was checked. On SiO₂ on strained Si₀.₇₅Ge₀.₂₅(001): The disorder of so small a cell leaves a built-in field of about 0.5 V/nm in the film, in HSE06, which shifts its levels with depth. The alloy's order has two planes of pure Si and two of half Ge in turn, which a trend with depth will follow. The three planes beside interface 2 have no Ge."}, {"for": ["50%: a dangling bond on Si, backed by two Si and one Ge, with Si₀.₅Ge₀.₅"], "about": "Plane-wave PAW DFT, with waves that fade out about a cutoff of 510 eV and end at 561, the one k-point (¼, ¼, ¼) and 0.01 eV of Gaussian smearing. A learned potential proposed each route, and r²SCAN and HSE06 each relaxed its ends and its elastic band, unless a member's note says otherwise. The other hybrids are single points on HSE06's path, and the other functionals on r²SCAN's. Each member has its own lowest route, so the partner atoms can differ, as well as what the series changes. A route has a start and an end. Each is this route's own local minimum, with the reactants or the products side by side, and their lowest form can lie well under it. A site alone was relaxed once from the clean stack's structure, with no search for lower forms. Against 10 measured activation energies of H₂'s reaction with dangling bonds and of the H's loss, with zero-point terms, HSE06 was 0.35 eV off on average (16% of their size). That missed our marks, but beat predicting no change between like cases. The others' mean misses were: HISS 0.36 eV (17%), r²SCAN 0.39 eV (18%). At the Si and Ge of a channel, its barriers counted from H₂ in the gas were on average 0.33 eV too low (21%), and its energies to free an H atom 0.48 eV too high (18%). Some of the measured barriers count from H₂ dissolved in the oxide, which could move that first error by 0.1 eV (6%) either way. Those are all in Si, SiGe, SiC or SiO₂, and no other material's, passivant's or step's energy was checked. On SiO₂ on strained Si₀.₅Ge₀.₅(001): The disorder of so small a cell leaves a built-in field of about 0.5 V/nm in the film, in HSE06, which shifts its levels with depth."}], "members": [{"member": "0%: a dangling bond on Si, backed by three Si, with Si", "note": "In HSE06 the end lies under 0.03 eV below the top, and so is hardly a minimum. In r²SCAN the end reacted as it relaxed, so it was relaxed again with H209–H210 held apart, at about a learned potential's distance. It is no minimum, and energies that count from it depend on that distance. In r²SCAN the program warned that the band's barrier is doubtful. In r²SCAN no point of the path is higher than its end, which stands for the top.", "HSE06": 1.17, "HISS": 1.09, "LC-ωPBE": 1.03, "r²SCAN": 1.28, "r²SCAN+rVV10": 1.25, "RPBE": 1.4}, {"member": "25%: a dangling bond on Si, backed by three Si, with Si₀.₇₅Ge₀.₂₅", "note": "In HSE06 and r²SCAN the H that is given off ends bonded to Si7 and Si8, and not as a free atom. In HSE06 and r²SCAN the program warned that an end may lie above its minimum, which would make the barrier from it too low. In HSE06 the path dips at least 0.15 eV under its end on that side of the top, so the barrier from that dip is higher. In r²SCAN the path dips at least 0.09 eV under its end on that side of the top, so the barrier from that dip is higher.", "HSE06": 1.17, "HISS": 1.1, "LC-ωPBE": 1.03, "r²SCAN": 1.29, "r²SCAN+rVV10": 1.26, "RPBE": 1.41}, {"member": "50%: a dangling bond on Si, backed by two Si and one Ge, with Si₀.₅Ge₀.₅", "note": "In HSE06 and r²SCAN the H that is given off ends bonded to Si8, and not as a free atom.", "HSE06": 1.16, "HISS": 1.08, "LC-ωPBE": 1.01, "r²SCAN": 1.27, "r²SCAN+rVV10": 1.24, "RPBE": 1.4}], "agreement": {"margin": 0.05, "all methods": {"on_each_member's_sign": {"agree": 3, "disagree": 0}, "on_each_pair's_order": {"agree": 0, "disagree": 0, "too_close_to_tell": 3}}, "HISS against HSE06": {"on_each_member's_sign": {"agree": 3, "disagree": 0}, "on_each_pair's_order": {"agree": 0, "disagree": 0, "too_close_to_tell": 3}, "mean_difference": -0.0767, "mean_absolute_difference_as_percent_of_the_mean_size": 6.6, "mean_absolute_difference_in_changes_between_members_as_percent_of_their_mean_size": null}, "LC-ωPBE against HSE06": {"on_each_member's_sign": {"agree": 3, "disagree": 0}, "on_each_pair's_order": {"agree": 0, "disagree": 0, "too_close_to_tell": 3}, "mean_difference": -0.143, "mean_absolute_difference_as_percent_of_the_mean_size": 12.3, "mean_absolute_difference_in_changes_between_members_as_percent_of_their_mean_size": null}, "r²SCAN against HSE06": {"on_each_member's_sign": {"agree": 3, "disagree": 0}, "on_each_pair's_order": {"agree": 0, "disagree": 0, "too_close_to_tell": 3}, "mean_difference": 0.113, "mean_absolute_difference_as_percent_of_the_mean_size": 9.7, "mean_absolute_difference_in_changes_between_members_as_percent_of_their_mean_size": null}, "r²SCAN+rVV10 against HSE06": {"on_each_member's_sign": {"agree": 3, "disagree": 0}, "on_each_pair's_order": {"agree": 0, "disagree": 0, "too_close_to_tell": 3}, "mean_difference": 0.0833, "mean_absolute_difference_as_percent_of_the_mean_size": 7.1, "mean_absolute_difference_in_changes_between_members_as_percent_of_their_mean_size": null}, "RPBE against HSE06": {"on_each_member's_sign": {"agree": 3, "disagree": 0}, "on_each_pair's_order": {"agree": 0, "disagree": 0, "too_close_to_tell": 3}, "mean_difference": 0.237, "mean_absolute_difference_as_percent_of_the_mean_size": 20.3, "mean_absolute_difference_in_changes_between_members_as_percent_of_their_mean_size": null}}}]}